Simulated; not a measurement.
{"formula": "Cu2CdSnTe2S2", "space_group": "Fmm2", "property": "point defect", "of": {"defect": "F on Te's site"}, "method": {"name": "HSE06 supercell at one k-point, with the atoms held where r²SCAN+rVV10 left them after a search in PBEsol, and corrected for its size", "program": "VASP 6.6.1, with our DFT code for the band gap and the permittivities, our DFT code for the step to the valence-band top, and pydefect 0.10.1 for the correction", "known_error": "Twenty donors' levels were 0.13 eV from measured ones on average, but the eight deeper than 0.1 eV were 0.3 off and the worst 1.2; those tests had no host whose gap r²SCAN closes. Any check of this hybrid's levels against measurement, here or in the notes, used r²SCAN's step from the supercell's highest filled level to the valence-band top. None was repeated with the hybrid's own step, which is used here. That step is calculated in our DFT code, and is taken to be the same in VASP."}, "notes": ["Charges from +1 to −1 were calculated, in a supercell of 48 atoms whose images lie 11.0 Å apart. There, at one mean-value k-point, away from Γ, VASP relaxed eleven defect structures with PBEsol, and then, with r²SCAN+rVV10, the best at each charge that the defect held. A relaxation stops, often at its first step in the second functional, once it is predicted to gain under 4 meV more in the first or 8 meV in the second, and that gain is counted. One that runs out of steps may have up to 50 meV left. The size correction (after Kumagai and Oba) uses a static permittivity of 12.0 to 13.9 by axis, from our DFT code's perturbation theory with r²SCAN. That functional gives this crystal a direct gap of only 0.06 eV, so the permittivity is a rough one, from a coarse k-mesh that avoids the points of high symmetry.", "Only the nearest neighbours are listed, so longer bonds may be left out.", "The remaining notes are on the crystal's structure and ground state.", "r²SCAN+rVV10 puts Cu's and Ag's filled d levels too high, so such a compound's gap is typically 0.6 to 1.1 eV too narrow, and can close."], "structure": {"cell": {"a": 8.31, "b": 8.333, "c": 11.581}, "sites": [["Cu", "8b", 0.25, 0.25, 0], ["Cd", "4a", 0, 0, 0.2059], ["Sn", "4a", 0, 0, 0.7189], ["Te", "8c", 0, 0.247, 0.3694], ["S", "8d", 0.2372, 0, 0.5879]], "relaxed_in": "r²SCAN+rVV10", "starting_structure": "a calculated one from the Open Quantum Materials Database"}, "values": {"host_band_gap_eV": 0.56, "stable_charges": [1, -1], "transition_levels": [{"charges": "+1/-1", "above_valence_band_eV": 0.35, "below_conduction_band_eV": 0.21}]}, "ground_state": {"method": "r²SCAN+rVV10", "program": "our DFT code", "energy_above_hull_meV_per_atom": 58, "magnetic_order": "none"}, "notes_on_the_results": {"notes": ["VASP then ran HSE06 on three of the defect's structures and on the perfect cell, with the atoms held. Those are the states that were stable in r²SCAN or might become so, and the hybrid hasn't tested any other charge. The valence-band top is the perfect cell's highest level, moved by HSE06's own step from its k-point to the true top, and the gap of 0.6 eV is HSE06's by our DFT code. Spin–orbit coupling is left out, and may narrow that gap by up to a few tenths of an eV. The step from the perfect cell's highest filled level to the valence-band top is 0.28 eV, by two HSE06 runs in our DFT code on r²SCAN+rVV10's structures: the perfect supercell at its one k-point, and the crystal's own cell on a k-mesh. Having only one k-point shifts that level, usually downwards through the exact exchange, and counting the step from it cancels that error.", "As the Fermi level rises through the gap, the defect's charge goes from +1 to −1. (+1/−1) lies 0.35 eV above the valence-band top and 0.21 eV below the conduction-band bottom. It takes more than one electron at once (negative U), and there the charge 0 lies 0.20 eV higher by a hydrogen-like estimate.", "Counting from the valence-band top, the study from r²SCAN+rVV10's energies, in the same gap, has (+1/−1) at 0.23 eV.", "At a charge of +1, it has 1 Sn at 2.03 Å and 1 Cd at 2.30 Å, where Te had 2 Cu at 2.57 Å, 1 Sn at 2.73 Å and 1 Cd at 2.80 Å (of which 2 Cu are now 3.91 to 4.00 Å away), and lies 1.3 Å off the site. At a charge of −1, it has 2 Cu at 2.07 to 2.10 Å and 1 Sn at 2.70 Å, where Te had 2 Cu at 2.57 Å, 1 Sn at 2.73 Å and 1 Cd at 2.80 Å (of which 1 Cd is now 3.22 Å away), and lies 0.9 Å off the site, and one Sn atom has moved 0.8 Å towards the defect's site."]}, "run_times": {"this_property": ["Our DFT code, r²SCAN single point, 2 runs (8 atoms): 5 s (4×4×4 k-mesh) and 51 s (432 k-points) on 4 vCPUs.", "Our DFT code, r²SCAN single point with band energies, 4 runs (8 atoms): from 8 s (5×5×5 k-mesh, bands at 4 k-points) to 50 s (245 k-points, bands at 183 k-points) on 4 vCPUs, summing to 96 s.", "Our DFT code, HSE06 single point with band energies, 2 runs (8 atoms, 75 k-points): 56 s (bands at 4 k-points) and 86 s (bands at 2 k-points) on 16 vCPUs.", "Our DFT code, HSE06 single point (8 atoms, 75 k-points): 65 s on 16 vCPUs (Intel Xeon).", "Our DFT code, r²SCAN DFPT permittivity and Born charges with their ground state (8 atoms, 45 k-points): 9.7 min on 4 vCPUs (Intel Xeon Platinum 8488C).", "Our DFT code, r²SCAN DFPT Γ-point phonons with their ground state (8 atoms, 45 k-points): 7.8 min on 16 vCPUs (AMD EPYC).", "pydefect, finite-size charge corrections, 12 runs: 2 to 4 s each on 4 vCPUs, summing to 29 s.", "Our DFT code, HSE06 single point of the perfect supercell for the step to the valence-band top (48 atoms, 1 k-point): 56 s on 16 vCPUs (Intel Xeon).", "Our DFT code, HSE06 single point with band edges for the step to the valence-band top (8 atoms, 125 k-points): 31 s on 16 vCPUs (Intel Xeon).", "Its runs, timed or not, include those on the perfect crystal, and the semilocal search for the defect's structures."]}}